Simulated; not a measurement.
{"formula": "KAg2SbS4", "space_group": "I-42m", "property": "electronic permittivity and Born charges", "method": {"name": "HSE06 perturbation theory, with the ions held, on the structure from r²SCAN+rVV10", "program": "dft", "known_error": "In our tests of HSE06 on 19 crystals without moments, the electronic permittivity was typically 2% from the measured one, and at worst 35% too low."}, "notes": ["The indices and the reflectance, at normal incidence, hold well below the gap and above the vibrations, and the polarisability is by Clausius and Mossotti's relation. A single permittivity is a mean over directions, and the single index and the reflectance follow from the mean electronic permittivity. The principal indices are listed lowest first, and the birefringence is their spread.", "Tensors have x along a and y in the plane of a and b, and a Born tensor is that of the atom at its site's listed position, with a row for each direction of the field.", "The structure's stability wasn't tested in HSE06.", "The values leave out spin–orbit coupling.", "The remaining notes are on the crystal's structure and ground state.", "r²SCAN+rVV10 puts Cu's and Ag's filled d levels too high, so such a compound's gap is typically 0.6 to 1.1 eV too narrow, and can close."], "caution": "Some of these results are doubtful; see the notes after them.", "structure": {"cell": {"a": 6.865, "c": 8.349}, "sites": [["K", "2a", 0, 0, 0], ["Ag", "4d", 0, 0.5, 0.25], ["Sb", "2b", 0, 0, 0.5], ["S", "8i", 0.1996, 0.1996, 0.3409]], "relaxed_in": "r²SCAN+rVV10", "starting_structure": "a measured one from the Crystallography Open Database"}, "values": {"electronic_permittivity": 5.46, "refractive_index": 2.34, "principal_refractive_indices": [2.194, 2.405, 2.405], "birefringence": 0.211, "reflectance_below_the_gap": 0.16, "electronic_polarisability_Å3_per_formula_unit": 28.1, "electronic_permittivity_tensor": [[5.78, 0, 0], [0, 5.78, 0], [0, 0, 4.81]], "born_charges_e": [{"site": "K", "mean": 1.26, "tensor": [[1.25, 0, 0], [0, 1.25, 0], [0, 0, 1.29]]}, {"site": "Ag", "mean": 1.16, "tensor": [[1.4, 0, 0], [0, 1.4, 0], [0, 0, 0.7]]}, {"site": "Sb", "mean": 3.11, "tensor": [[2.83, 0, 0], [0, 2.83, 0], [0, 0, 3.65]]}, {"site": "S", "mean": -1.67, "tensor": [[-1.72, -0.22, 0.27], [-0.22, -1.72, 0.27], [0.38, 0.38, -1.59]]}]}, "ground_state": {"method": "r²SCAN+rVV10", "program": "dft", "energy_above_hull_meV_per_atom": 8, "magnetic_order": "none"}, "notes_on_the_results": {"notes": ["Where the gap without exact exchange is narrow or closed, as it is here, HSE06's electronic permittivity can be far off."]}, "run_times": {"this_property": ["HSE06 single point (8 atoms, 75 k-points): 18 s on 16 vCPUs (AMD EPYC).", "HSE06 DFPT permittivity and Born charges with their ground state (8 atoms, 75 k-points, further k-points of its own for the field's response): 46 s on 32 vCPUs (AMD EPYC).", "Together these used 29 vCPU-minutes."]}}